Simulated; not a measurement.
{"film": "amorphous SiOCN with 11% H", "gas": "HCl", "method": "Plane-wave PAW DFT in VASP 6.6.1, at Γ, in fixed periodic cells with one neutral molecule or atom of the gas. The learned potential PET-MAD-S 1.6, with D3, proposed the sites and paths, and chose the optimiser's steps. Any structure here was then relaxed on r²SCAN+rVV10's own forces, with a cutoff of 400 eV and VASP's standard PAW datasets for most non-metals. Those settings also gave the vibrations, and leave multiple bonds such as N₂'s about 1% too long. Energies are single points at those structures, with more accurate datasets and a cutoff of 600 eV, in r²SCAN+rVV10, rev-vdW-DF2, PBE0-D3(BJ) and r²SCAN. The last lacks long-range dispersion, and any of them may prefer another site or path than the first's. Spin is assumed to be absent. Energies have no zero-point or thermal term, unless they say so.", "cells": "The film is modelled by 5 periodic cells, with no surface, which were chosen from 12 for a low energy and a wide gap. Each was built from chosen groups, with no dangling bond, by Wooten, Winer and Weaire's bond switching on our own rough springs, at a chosen 2.25 g/cm³, so its chemistry is assumed, and a deposited film has more defects. The learned potential PET-MAD-S 1.6 then relaxed each, with or without a brief anneal, and kept whichever of 40 or more local disturbances lowered it, and r²SCAN+rVV10 relaxed it to zero stress. This case tried 5 of them, with their atoms relaxed again in VASP.", "check_against_measurements": "This case has no verdict of its own. r²SCAN+rVV10's medians, with zero-point energy, were compared with measurements by marks that were set beforehand. For He, Ne, H₂, O₂, Ar and N₂ in plain, melt-quenched amorphous SiO₂ they're 0.07 eV from silica glass's heats of solution on average, and five bind too strongly. That passes the mark of 0.1 eV, but is 64% of their mean size, so it shows little more than that they're small. SiO₂ of ordinary density that was built by bond switching does the same.", "known_errors": "These are in r²SCAN+rVV10, with percentages of the values' mean size. A case's cells scatter by 0.12 eV (33%) on average, as a standard deviation, so a median of five is itself rough. In cells of 22 films, nearly all of light elements, eight k-points, relaxing at the final settings, or single points in a second code (our DFT code) each moved the value by at most 0.006 eV (under 2%) on average, as did eight copies of the cell with one molecule, in the learned potential. A harder search from another seed found a site more than 0.05 eV lower in 1 of 30 cells, by 0.38 eV (57% of that one).", "film_alone": {"atoms_in_a_cell": {"Si": 40, "O": 40, "N": 18, "C": 10, "H": 14}, "density_g_per_cm3": 2.34, "median_gap_at_Γ_eV": {"r²SCAN+rVV10": 4.68, "rev-vdW-DF2": 4.05, "PBE0-D3(BJ)": 6.46, "r²SCAN": 4.78}}, "definitions": "A cell's energy of solution is that of moving one molecule or atom from the vacuum to the lowest site found in that cell, and is negative where it binds. The gas has to stay whole, with no new covalent bond, though it may bind to a metal's ion, and H₂O, NH₃, HF and H₂ to any cation. The potential relaxed it from dozens of starts in each cell, and r²SCAN+rVV10 from the lowest few of those. A real film also has rare sites that cells so small lack, which could hold the first of a gas more tightly. The gas's vibrations are harmonic, with the film held. One whose force constant is negative or under 0.05 eV/Å² is listed as soft, and is raised to that wherever it's used. The film's strain energy is that of its atoms as they stand, with the gas taken away, minus the relaxed film's. Two of the film's atoms count as bonded up to 0.33 Å beyond their covalent radii's sum, but not a metal to a metal, Si or Ge, nor two cations that only share an edge. A bond is listed as broken or made only if their distance also changes by more than 0.5 Å.", "cells_with_a_value": 5, "doubts": ["Some of these results are doubtful; see the notes after them."], "free_gas_in_r²SCAN+rVV10": {"bonds_Å": [1.277], "wavenumbers_per_cm": [2950]}, "median_energy_of_solution_eV": {"r²SCAN+rVV10": -0.56, "rev-vdW-DF2": -0.56, "PBE0-D3(BJ)": -0.57, "r²SCAN": -0.3}, "methods_with_dispersion_agree": {"on_the_sign": true, "spread_eV": 0.01, "as_a_percent_of_r²SCAN+rVV10's": 2}, "r²SCAN+rVV10's_median_with_the_gas's_zero-point_energy_eV": -0.51, "by_cell": {"cell 1": {"energy_above_the_free_gas_eV": {"r²SCAN+rVV10": -0.51, "rev-vdW-DF2": -0.48, "PBE0-D3(BJ)": -0.5, "r²SCAN": -0.24}, "r²SCAN+rVV10": {"zero-point_energy_above_the_free_gas's_eV": 0.05, "gas's_wavenumbers_per_cm": [50, 80, 120, 460, 530, 2590], "gas's_bonds_Å": [1.304], "nearest_contacts_Å": "H···O 1.80, H···H 2.60, H···O 2.71, H···Si 2.83, Cl···H 2.87, H···Si 3.02", "gas's_Bader_charge": -0.01, "from_its_centre_to_the_untouched_film's_nearest_atom_Å": 2.78, "film's_largest_move_Å": "H 0.37", "film's_strain_energy_eV": 0.05, "film's_bonds_changed": "none", "gas's_atoms_from_its_centre_Å": "Cl -0.02 -0.02 0.02; H 0.68 0.87 -0.62", "film's_atoms_within_4_Å_of_that_centre": "H -0.62 2.28 1.14; H -2.66 0.75 -0.80; O 1.69 2.20 -1.29; O -0.77 -3.01 1.15; O 3.34 0.39 -0.36; O -1.66 -2.73 -1.23; O -2.26 -0.67 -2.56; N -1.41 2.86 1.39; O 0.02 -1.60 -3.40; O 3.02 -2.29 0.25; Si -0.11 -2.78 2.59; C -3.40 1.56 -0.78; O -0.96 -1.59 3.34; N 1.58 -2.38 2.58; Si 3.29 1.92 -0.90; Si -1.14 -0.50 -3.74"}}, "cell 2": {"energy_above_the_free_gas_eV": {"r²SCAN+rVV10": -0.56, "rev-vdW-DF2": -0.55, "PBE0-D3(BJ)": -0.57, "r²SCAN": -0.29}, "r²SCAN+rVV10": {"zero-point_energy_above_the_free_gas's_eV": 0.05, "gas's_wavenumbers_per_cm": [50, 70, 100, 380, 500, 2620], "gas's_bonds_Å": [1.302], "nearest_contacts_Å": "H···O 1.88, Cl···H 2.75, H···H 2.78, H···Si 2.82, Cl···H 2.91, H···O 3.07", "gas's_Bader_charge": -0.02, "from_its_centre_to_the_untouched_film's_nearest_atom_Å": 2.79, "film's_largest_move_Å": "H 0.07", "film's_strain_energy_eV": 0.03, "film's_bonds_changed": "none", "gas's_atoms_from_its_centre_Å": "Cl 0.04 0.00 0.01; H -1.24 0.08 -0.26", "film's_atoms_within_4_Å_of_that_centre": "H 0.96 -2.57 0.28; H 2.66 -0.13 -1.24; H -0.53 1.68 -2.43; O -2.94 0.11 -1.06; O -0.08 -0.62 3.38; N 2.43 -0.88 2.45; N 0.70 -3.53 0.04; Si 1.38 0.09 3.40; H 3.16 -0.41 1.93; C -1.39 1.63 -3.12; Si -2.71 0.44 -2.65; N 1.15 1.80 3.19; O 0.23 -0.26 -3.82; O -3.10 2.09 1.13; O -1.80 -3.20 -1.38; N 3.52 -0.28 -1.77; Si -0.26 -3.72 -1.33; N 0.44 -2.88 -2.70"}}, "cell 3": {"energy_above_the_free_gas_eV": {"r²SCAN+rVV10": -0.56, "rev-vdW-DF2": -0.56, "PBE0-D3(BJ)": -0.57, "r²SCAN": -0.3}, "r²SCAN+rVV10": {"zero-point_energy_above_the_free_gas's_eV": 0.05, "gas's_wavenumbers_per_cm": [50, 70, 80, 350, 470, 2700], "gas's_bonds_Å": [1.297], "nearest_contacts_Å": "H···O 1.99, Cl···H 2.75, Cl···H 2.96, H···O 2.96, H···Si 3.00, H···Si 3.04", "gas's_Bader_charge": 0.0, "from_its_centre_to_the_untouched_film's_nearest_atom_Å": 2.77, "film's_largest_move_Å": "H 0.05", "film's_strain_energy_eV": 0.02, "film's_bonds_changed": "none", "gas's_atoms_from_its_centre_Å": "Cl -0.04 0.00 0.00; H 1.26 -0.04 0.05", "film's_atoms_within_4_Å_of_that_centre": "H -0.85 0.24 2.61; H -0.45 2.92 0.23; O 3.25 -0.04 -0.04; O -3.58 -0.15 -0.25; O -0.19 2.18 -2.91; N -1.00 -0.21 3.51; O -0.03 -2.64 2.59; O -0.33 -0.46 -3.66; O 2.72 -2.16 -1.40; O 1.74 -3.26 0.77; O 1.69 3.26 -1.23; C -0.85 3.79 -0.33"}}, "cell 4": {"energy_above_the_free_gas_eV": {"r²SCAN+rVV10": -0.59, "rev-vdW-DF2": -0.58, "PBE0-D3(BJ)": -0.6, "r²SCAN": -0.37}, "r²SCAN+rVV10": {"zero-point_energy_above_the_free_gas's_eV": 0.05, "gas's_wavenumbers_per_cm": [40, 60, 110, 530, 610, 2410], "gas's_bonds_Å": [1.317], "nearest_contacts_Å": "H···O 1.74, H···H 2.68, Cl···H 2.71, H···Si 2.81, H···Si 2.86, H···O 3.17", "gas's_Bader_charge": -0.03, "from_its_centre_to_the_untouched_film's_nearest_atom_Å": 2.7, "film's_largest_move_Å": "H 0.99", "film's_strain_energy_eV": 0.04, "film's_bonds_changed": "none", "gas's_atoms_from_its_centre_Å": "Cl -0.02 -0.03 0.01; H 0.77 0.98 -0.28", "film's_atoms_within_4_Å_of_that_centre": "H 0.43 1.20 2.37; H -2.23 0.12 1.57; O 1.80 2.34 -0.63; H 0.66 -2.25 -2.68; N 0.80 1.05 3.30; N -3.09 0.26 2.10; O 3.16 -0.10 2.27; O -3.62 1.45 -0.29; Si 3.31 2.14 0.06; N 3.91 0.52 -0.20; H 0.54 -2.12 3.30; Si 2.00 -0.24 3.41"}}, "cell 5": {"energy_above_the_free_gas_eV": {"r²SCAN+rVV10": -0.58, "rev-vdW-DF2": -0.57, "PBE0-D3(BJ)": -0.59, "r²SCAN": -0.33}, "r²SCAN+rVV10": {"zero-point_energy_above_the_free_gas's_eV": 0.05, "gas's_wavenumbers_per_cm": [40, 50, 100, 600, 630, 2320], "gas's_bonds_Å": [1.324], "nearest_contacts_Å": "H···N 1.87, H···H 2.40, H···O 2.83, H···Si 2.87, H···Si 2.92, Cl···H 3.07", "gas's_Bader_charge": -0.05, "from_its_centre_to_the_untouched_film's_nearest_atom_Å": 3.17, "film's_largest_move_Å": "H 0.42", "film's_strain_energy_eV": 0.04, "film's_bonds_changed": "none", "gas's_atoms_from_its_centre_Å": "Cl 0.02 0.03 0.00; H -0.55 -1.16 -0.05", "film's_atoms_within_4_Å_of_that_centre": "H -0.58 3.02 0.36; N -1.10 -2.95 0.03; O 1.10 -3.11 -1.28; O 0.64 -1.25 3.31; H -2.12 -2.97 0.06; N 3.04 -0.93 2.00; O 2.32 2.39 1.76; O 0.15 2.19 3.12; N 3.27 -1.92 -0.53; Si -0.44 -3.55 1.53; Si 1.97 -2.01 2.75; N 3.87 0.75 -0.01; N -0.95 3.69 1.05"}}}, "notes_on_the_results": {"doubts": ["The gas broke up or bonded to the film in 124 of the learned potential's 862 relaxations to a site. Those runs are left out. Many starts force it into tight places, so that share isn't a likelihood. Such a reaction could hold it more tightly, or carry it through in another form."]}, "run_times": ["r²SCAN+rVV10 relaxation and vibrations of the free gas, in VASP (2 atoms): 303 s on 16 vCPUs (Intel Xeon).", "single points in r²SCAN+rVV10, then rev-vdW-DF2, then r²SCAN, then PBE0-D3(BJ), in VASP, 16 runs (2 to 124 atoms): 176 to 1,680 s each on 16 vCPUs (AMD EPYC, Intel Xeon).", "r²SCAN+rVV10 relaxation of the film alone, in VASP, 7 runs (122 atoms): 182 to 1,215 s each on 16 vCPUs (AMD EPYC, Intel Xeon).", "the search for sites and paths with the learned potential PET-MAD-S 1.6, 5 runs (124 atoms): 2,798 to 6,080 s each on 16 vCPUs (AMD EPYC).", "r²SCAN+rVV10 relaxation of the gas at a site, in VASP, 19 runs (124 atoms): 164 to 532 s each on 16 vCPUs (AMD EPYC, Intel Xeon).", "r²SCAN+rVV10 search for the saddle at a top, in VASP, 17 runs (124 atoms): 290 to 2,017 s each on 16 vCPUs (AMD EPYC, Intel Xeon).", "r²SCAN+rVV10 relaxations from both sides of the highest top, in VASP, 5 runs (124 atoms): 805 to 1,841 s each on 16 vCPUs (AMD EPYC, Intel Xeon).", "single points in r²SCAN+rVV10, in VASP, 10 runs (122 atoms): 225 to 408 s each on 16 vCPUs (AMD EPYC, Intel Xeon).", "r²SCAN+rVV10 vibrations of the gas in the held film, in VASP, 10 runs (124 atoms): 553 to 1,118 s each on 16 vCPUs (AMD EPYC, Intel Xeon)."]}